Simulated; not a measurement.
{"property": "how strain changes a hop's barrier", "host": "zircon-type HfSiO4", "formula": "HfSiO4", "defect": "S on a site of O paired with a vacancy of O", "symbol": "S_O–v_O", "method": "Plane-wave PAW DFT, in a supercell of 180 sites with one k-point away from Γ, Gaussian smearing of 0.01 eV and no symmetry, at 0 K and without vibrations, dispersion or spin–orbit coupling. The starts are the lowest form and the highest saddle of the lowest path for long-range travel that a search with elastic bands had found in r²SCAN, without strain and with an older build. That path keeps the vacancy within 4.2 Å of the guest. r²SCAN relaxed the atoms to 0.005 eV/Å without strain, and to 0.01 at each strain of the series. The saddle, to twice those forces, came from a minimum-mode search that tested its curvature and order once but not its ends, and was mostly followed by relaxations across that mode and our own Newton steps along it. HSE06, PBEsol and DD-r²SCAN each moved the atoms again, without strain. Each method has its own lattice and elastic constants, and its cutoff's middle is 570 eV in r²SCAN, 510 eV in HSE06, 510 eV in PBEsol and 570 eV in DD-r²SCAN. DD-r²SCAN is a dielectric-dependent global hybrid on r²SCAN, whose 26.9% of exact exchange is the inverse of r²SCAN's optical permittivity. Each relaxed cell was searched for lower electronic states. A strained one starts from the unstrained structure and magnetic order, so another form may come lower under strain. Dipoles come from the stress less the perfect supercell's, averaged over the defect's own symmetry.", "known_error": "This kind missed its check against measurements. The main methods missed five measured migration volumes, all small, by 93% of their mean size on average. Only one was in a host with a gap, germanium, where r²SCAN has the right sign but over twice the size. No saddle's anisotropy was checked. A migration volume can depend on the supercell's size, mostly in oxides and Ge. In r²SCAN a larger supercell changed 13 of 77 migration volumes by over 10% and 0.5 Å³, with a median of 19% among those. Ten of them were among the 32 in oxides, and two among the five in Ge.", "definitions": "Strain and stress are positive in tension. The conventional cell's a lies along x and its b in the plane of x and y, and tensors are listed as xx, yy, zz, yz, xz and xy. The elastic dipole is minus the formation energy's slope in the strain, with the atoms' chemical potentials fixed. The relaxation volume is that energy's slope in the pressure, where 1 Å³ is 6.24 meV/GPa. It's the crystal's change of volume at a fixed number of sites. An atom's listed neighbours are only its nearest, and may leave out bonds that are over about a tenth longer. So these volumes and the series leave out the new site that a vacancy's atom may take elsewhere, which its formation volume and enthalpy would include. The barrier is the saddle's energy over the lowest form's, which needn't lie beside it, and leaves out the defect's formation. The migration dipole is the saddle's less the mean over the lowest form's orientations, and a positive migration volume means that pressure raises the barrier. Under biaxial strain the crystal is a film on the named plane with a free face, and under uniaxial stress a bar along the named direction with free sides, both by linear elasticity. Slopes are for the printed orientation under each equivalent plane or direction. The series takes at each sign the one that lowers the energy most, as if the defect could turn, and does so for the form and the saddle separately, so it gives the easiest copy of this hop, which needn't be enough for long-range travel. The barrier's slopes hold only while a strain splits the lowest form's orientations by less than kT.", "notes": ["This charge needn't be the stable one at a given Fermi level.", "The series changes the barrier by more than the margin at which the search met another form. No such rival was strained, so at the larger strains this needn't be the barrier to travel.", "PBEsol has no value for the saddle, since its spin was shared out differently.", "In r²SCAN the search for lower electronic states lowered the saddle by 0.09 eV, and the values are for that lower state."], "host_crystal": {"space_group": "I4_1/amd", "a_b_c_Å": {"r²SCAN": [6.581, 6.581, 5.971], "HSE06": [6.591, 6.591, 5.958], "PBEsol": [6.582, 6.582, 5.965], "DD-r²SCAN": [6.552, 6.552, 5.937]}, "volume_per_atom_Å3": {"r²SCAN": 10.78, "HSE06": 10.78, "PBEsol": 10.77, "DD-r²SCAN": 10.62}, "bulk_modulus_GPa": {"r²SCAN": 235, "HSE06": 231, "PBEsol": 226, "DD-r²SCAN": 248}, "elastic_constants_in_r²SCAN_GPa": {"C11": 448, "C12": 69, "C13": 156, "C33": 501, "C44": 117, "C66": 53}, "band_gap_eV": {"r²SCAN": 5.99, "HSE06": 7.24, "PBEsol": 5.37, "DD-r²SCAN": 8.67}, "gap_under_pressure_meV_per_GPa": {"r²SCAN": 24.8, "HSE06": 24.6, "PBEsol": 22.8, "DD-r²SCAN": 24.3}}, "lowest_form": {"charge": 0, "net_spin_μB": 0, "structure_in_r²SCAN": {"point_group_within_0.1_Å": "m", "in_words": "One S has 1 Si at 2.06 Å and 2 Hf at 2.43 to 2.45 Å, and lies 0.15 Å from a site of O, which in the perfect crystal has 3 neighbours at a mean 2.00 Å. A site of O, which in the perfect crystal has 3 neighbours at a mean 2.00 Å, is empty, with 1 Si at 1.27 Å, 1 Hf at 2.14 Å and 1 Hf at 2.42 Å from its middle. The host's other largest moves are Si by 0.67 Å, O by 0.33 Å and O by 0.33 Å.", "nearest_atoms_Å": ["S 0.00 -1.17 0.06", "Si 0.00 0.62 1.09", "Hf 0.00 3.28 -0.42", "Hf 0.00 -0.07 -2.13", "Hf 0.00 -3.52 -0.51", "O 1.22 0.27 2.19", "O -1.22 0.27 2.19"]}, "Bader_charges_and_volumes_in_r²SCAN": "S -1.31 e and 21.6 Å³; the perfect host's Hf +2.81 e and 9.4 Å³; the perfect host's O -1.53 e and 13.1 Å³; the perfect host's Si +3.32 e and 2.8 Å³", "elastic_dipole_eV": {"r²SCAN": [1.2, 18.0, 12.4, 8.4, 0.0, 0.0], "HSE06": [0.9, 17.8, 12.7, 8.3, 0.0, 0.0], "PBEsol": [0.2, 16.0, 10.8, 7.7, 0.0, 0.0], "DD-r²SCAN": [1.1, 19.2, 13.2, 8.9, 0.0, 0.0]}, "relaxation_volume_Å3": {"r²SCAN": 7.0, "HSE06": 7.0, "PBEsol": 6.2, "DD-r²SCAN": 7.0}}, "saddle": {"charge": 0, "net_spin_μB": 0, "structure_in_r²SCAN": {"point_group_within_0.1_Å": "1", "in_words": "One S has 1 Si at 2.01 Å and 2 Hf at 2.39 to 2.46 Å, and lies on a site of O, which in the perfect crystal has 3 neighbours at a mean 2.00 Å. One O lies between the sites, with 2 Si at 1.80 to 1.87 Å and 1 Hf at 2.16 Å. A site of O, which in the perfect crystal has 3 neighbours at a mean 2.00 Å, is empty, with 1 Si at 1.58 Å, 1 Hf at 2.30 Å and 1 Hf at 2.46 Å from its middle. A site of O, which in the perfect crystal has 3 neighbours at a mean 2.00 Å, is empty, with 1 Si at 1.40 Å and 2 Hf at 2.21 to 2.26 Å from its middle. The host's other largest moves are Hf by 0.37 Å. The largest moments, in μB, are -0.24 on Si, 0.17 on Hf and 0.16 on Si.", "nearest_atoms_Å": ["O -0.39 -0.44 -0.67", "S 0.83 1.07 1.22", "Si -2.21 -0.86 -0.56", "Si 0.70 -0.94 -2.01", "Si 0.84 2.64 2.48", "Hf 0.89 -1.29 0.85", "Hf -2.50 -0.93 2.36", "Hf 0.81 2.58 -0.72"]}, "Bader_charges_and_volumes_in_r²SCAN": "S -1.33 e and 21.5 Å³; O -1.59 e and 12.9 Å³", "elastic_dipole_eV": {"r²SCAN": [1.1, 33.7, 10.7, 0.6, 2.3, -1.9], "HSE06": [1.0, 34.0, 10.6, 0.7, 2.5, -1.9], "DD-r²SCAN": [-0.5, 35.8, 11.4, 0.7, 2.4, -2.0]}, "relaxation_volume_Å3": {"r²SCAN": 10.8, "HSE06": 11.1, "DD-r²SCAN": 10.5}}, "hop": {"largest_moves_between_its_ends": "O by (2.1, 1.3, -1.5) Å", "barrier_eV": {"r²SCAN": 4.0, "HSE06": 4.11, "DD-r²SCAN": 4.36}, "migration_dipole_eV": {"r²SCAN": [-8.5, 24.2, -1.7, 0.6, 2.3, -1.9], "HSE06": [-8.4, 24.6, -2.0, 0.7, 2.5, -1.9], "DD-r²SCAN": [-10.6, 25.7, -1.8, 0.7, 2.4, -2.0]}, "migration_volume_Å3": {"r²SCAN": 3.9, "HSE06": 4.1, "DD-r²SCAN": 3.5}, "slopes_of_the_barrier": {"meV_per_%_of_biaxial_strain": {"(0 0 1)": {"r²SCAN": -167, "HSE06": -175, "DD-r²SCAN": -162}}, "meV_per_%_of_strain_under_uniaxial_stress": {"[1 0 0]": {"r²SCAN": 93, "HSE06": 90, "DD-r²SCAN": 114}, "[0 1 0]": {"r²SCAN": -251, "HSE06": -256, "DD-r²SCAN": -267}}}, "classical_rates_with_an_assumed_prefactor_of_1e13_per_s": {"at_400_°C": {"log10_of_hops_per_s": {"r²SCAN": -16.9, "HSE06": -17.8, "DD-r²SCAN": -19.6}, "factor_at_1_GPa_of_pressure": {"r²SCAN": 0.66, "HSE06": 0.64, "DD-r²SCAN": 0.69}, "range_of_the_methods_in_decades": 2.7}}}, "agreement_of_the_methods": "Each of the defect's volumes and slopes has 3 to 4 methods. Of the 6 that aren't close to zero, they agree on every sign, and their range is a median 10% of the largest size.", "series_in_r²SCAN": {"hydrostatic_pressure": {"volume_change_%": [-1.5, 0.0, 1.5], "pressure_GPa": [3.67, 0.0, -3.39], "lowest_form": {"change_in_formation_energy_meV": [149, 0, -158], "mean_distance_from_S_to_its_1_nearest_Si_Å": [2.053, 2.061, 2.069], "mean_distance_from_an_empty_site_of_O_to_its_neighbours_Å": [1.925, 1.945, 1.965]}, "saddle": {"change_in_formation_energy_meV": [230, 0, -245], "mean_distance_from_S_to_its_1_nearest_Si_Å": [2.004, 2.014, 2.025], "mean_distance_from_an_empty_site_of_O_to_its_neighbours_less_any_that_has_left_its_site_Å": [2.014, 2.035, 2.057]}, "barrier_eV": [4.079, 3.997, 3.91]}, "biaxial_strain_on_(0 0 1)": {"strain_%": [-2.0, -1.0, 0.0, 1.0, 2.0], "stress_GPa": [-9.27, -4.41, 0.0, 3.98, 7.53], "volume_change_per_unit_strain": 1.38, "lowest_form": {"change_in_formation_energy_meV": [210, 110, 0, -118, -242], "mean_distance_from_S_to_its_1_nearest_Si_Å": [2.045, 2.053, 2.061, 2.068, 2.074], "mean_distance_from_an_empty_site_of_O_to_its_neighbours_Å": [1.931, 1.938, 1.945, 1.951, 1.956]}, "saddle": {"change_in_formation_energy_meV": [443, 252, 0, -307, -661], "mean_distance_from_S_to_its_1_nearest_Si_Å": [1.998, 2.006, 2.014, 2.024, 2.034], "mean_distance_from_an_empty_site_of_O_to_its_neighbours_less_any_that_has_left_its_site_Å": [1.981, 2.008, 2.035, 2.064, 2.092]}, "barrier_eV": [4.23, 4.139, 3.997, 3.808, 3.578]}, "uniaxial_stress_along_[1 0 0]_unless_another_is_named": {"strain_%": [-1.0, 0.0, 1.0], "stress_GPa": [-4.13, 0.0, 3.83], "volume_change_per_unit_strain": 0.65, "lowest_form": {"direction": ["[1 0 0]", null, "[0 1 0]"], "change_in_formation_energy_meV": [-36, 0, -144], "mean_distance_from_S_to_its_1_nearest_Si_Å": [2.061, 2.061, 2.068], "mean_distance_from_an_empty_site_of_O_to_its_neighbours_Å": [1.946, 1.945, 1.953]}, "saddle": {"direction": ["[1 0 0]", null, "[0 1 0]"], "change_in_formation_energy_meV": [-53, 0, -313], "mean_distance_from_S_to_its_1_nearest_Si_Å": [2.013, 2.014, 2.021], "mean_distance_from_an_empty_site_of_O_to_its_neighbours_less_any_that_has_left_its_site_Å": [2.026, 2.035, 2.052]}, "barrier_eV": [3.98, 3.997, 3.828]}}, "run_times": ["r²SCAN relaxation and search for lower states of the perfect supercell, in the DFT code (180 atoms): 201 s on 16 vCPUs (AMD EPYC).", "r²SCAN relaxation and search for lower states, in the DFT code (179 atoms): 295 s on 16 vCPUs (AMD EPYC 9755).", "r²SCAN relaxations and searches for lower states under strain of the perfect supercell, in the DFT code, 4 runs (180 atoms): 239 to 641 s each on 16 vCPUs (AMD EPYC).", "r²SCAN relaxations and searches for lower states under strain, in the DFT code (179 atoms): 1,759 s on 16 vCPUs (Intel Xeon 6975P-C).", "r²SCAN saddle search and search for lower states, in the DFT code (179 atoms): 2,558 s on 16 vCPUs (Intel Xeon 6975P-C).", "r²SCAN saddle searches and searches for lower states under strain, in the DFT code (179 atoms): 10,650 s on 16 vCPUs (Intel Xeon 6975P-C).", "HSE06 relaxation and search for lower states of the perfect supercell, in the DFT code (180 atoms): 38 s on one H200.", "HSE06 relaxation and search for lower states, in the DFT code (179 atoms): 46 s on one H100.", "HSE06 saddle search and search for lower states, in the DFT code (179 atoms): 112 s on one H100.", "PBEsol relaxation and search for lower states of the perfect supercell, in the DFT code (180 atoms): 111 s on 8 vCPUs (AMD EPYC).", "PBEsol relaxation and search for lower states, in the DFT code (179 atoms): 240 s on 8 vCPUs (AMD EPYC 9755).", "PBEsol saddle search and search for lower states, in the DFT code (179 atoms): 1,165 s on 8 vCPUs (AMD EPYC 9755).", "DD-r²SCAN relaxation and search for lower states of the perfect supercell, in the DFT code (180 atoms): 55 s on one H200.", "DD-r²SCAN relaxation and search for lower states, in the DFT code (179 atoms): 71 s on one H100.", "DD-r²SCAN saddle search and search for lower states, in the DFT code (179 atoms): 459 s on one H100."]}